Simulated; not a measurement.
{"formula": "CuGaTe2", "space_group": "I-42d", "property": "Bader charges", "method": {"name": "r²SCAN+rVV10, with Bader's analysis of the density", "program": "our DFT code", "known_error": "In our tests on over 100 crystals, our DFT code's and VASP's mean charges of an element differed by 0.01 e in the median, and by about 0.3 e at most, in perchlorates, where our DFT code's match a calculation with all the electrons."}, "notes": ["A Bader charge is not an oxidation state: in a salt it's usually smaller, and in an alloy it also counts how the atoms share the space.", "Our own script averages the atoms' charges, and gives any maximum of the density on a bond between two like atoms of a non-metal or metalloid to those atoms.", "The values leave out spin–orbit coupling.", "The remaining notes are on the crystal's structure and ground state.", "r²SCAN+rVV10 puts Cu's and Ag's filled d levels too high, so such a compound's gap is typically 0.6 to 1.1 eV too narrow, and can close.", "With spin–orbit coupling a gap in r²SCAN+rVV10 is usually too narrow, so it needn't be nearer the real one than the gap without."], "caution": "The crystal's structure or ground state is in some doubt; see the notes after the results.", "structure": {"cell": {"a": 6.002, "c": 11.954}, "sites": [["Cu", "4a", 0, 0, 0], ["Ga", "4b", 0, 0, 0.5], ["Te", "8d", 0.2382, 0.25, 0.125]], "relaxed_in": "r²SCAN+rVV10", "starting_structure": "a calculated one from the Materials Project"}, "values": {"mean_charges_e": {"Cu": 0.2, "Ga": 0.68, "Te": -0.44}, "mean_basin_volumes_Å3": {"Cu": 16.8, "Ga": 18.1, "Te": 36.3}}, "ground_state": {"method": "r²SCAN+rVV10", "program": "our DFT code", "energy_above_hull_meV_per_atom": 0, "magnetic_order": "none"}, "notes_on_the_results": {"notes": ["The remaining notes are on the crystal's structure and ground state.", "Learned potentials relaxed some other structures of this formula and put them higher, and DFT didn't calculate them, so one may still be lower."]}, "run_times": {"this_property": ["Our DFT code, r²SCAN+rVV10 single point with Bader charges (8 atoms, 200 k-points): 29 s on 4 vCPUs (AMD EPYC)."]}}